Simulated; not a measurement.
{"formula": "Pd2OF3", "space_group": "Pm", "property": "piezoelectric response", "method": {"name": "PBEsol+U (U = 3.5 eV on Pd), from the Berry phases and stresses of strained cells, the Born charges and the vibrations at Γ, at 0 K, in its magnetic order", "program": "dft", "known_error": "In our tests of r²SCAN on three crystals like wurtzite, d₃₃ was 2 to 20% from the measured one, and a soft crystal's coefficients, or those whose electrons' and atoms' parts largely cancel, can be much further off; none of those tests was on a magnet or was in PBEsol+U."}, "notes": ["The coefficients are the independent ones of one domain, in Voigt's notation, with x along a and y in the plane of a and b. e is for a held strain, and d for a free crystal. Both change sign in the inverted crystal.", "HSE06, or a U, can also open a gap in a crystal that is really a metal, and an insulator's response then doesn't apply to it.", "The remaining notes are on the crystal's structure and ground state.", "Without a U, r²SCAN can turn an insulating oxide or halide with moments into a metal.", "r²SCAN can give a metal moments that are too large, or that the real one lacks, and can choose the wrong order."], "caution": "Some of these results are doubtful; see the notes after them.", "structure": {"cell": {"a": 4.905, "b": 3.14, "c": 5.038, "beta": 95.04}, "sites": [["Pd", "1a", 0, 0, 0], ["Pd", "1b", 0.4685, 0.5, 0.4703], ["O", "1a", 0.2393, 0, 0.3447], ["F", "1a", 0.713, 0, 0.6449], ["F", "1b", 0.2241, 0.5, 0.8239], ["F", "1b", 0.7553, 0.5, 0.1593]], "relaxed_in": "r²SCAN", "starting_structure": "a calculated one from the Open Quantum Materials Database"}, "values": {"largest_longitudinal_e_C_per_m2": 0.25, "largest_longitudinal_d_pC_per_N": 2.6, "largest_shear_d_pC_per_N": 6.9, "size_of_hydrostatic_d_pC_per_N": 1.7, "largest_longitudinal_g_mV_m_per_N": 22.7, "largest_thickness_coupling_k2_percent": 0.3, "largest_shear_thickness_coupling_k2_percent": 0.5, "largest_clamped_film_e31f_C_per_m2": 0.2, "largest_harvesting_figure_GPa": 0.33, "e_C_per_m2": {"e11": 0.09, "e12": 0.15, "e13": 0.21, "e15": -0.02, "e24": 0.02, "e26": -0.07, "e31": -0.1, "e32": 0.0, "e33": 0.02, "e35": 0.14}, "d_pC_per_N": {"d11": -1.9, "d12": 0.2, "d13": 3.2, "d15": -0.6, "d24": 0.7, "d26": -4.0, "d31": -2.6, "d32": 0.2, "d33": 1.9, "d35": 1.5}, "elastic_constants_GPa": {"C11": 95.2, "C12": 58.9, "C13": 76.3, "C22": 158, "C23": 67.7, "C33": 104, "C44": 28.5, "C55": 75.2, "C66": 16.9, "C15": -9.6, "C25": -2.9, "C35": 1.3, "C46": -0.3}}, "ground_state": {"method": "r²SCAN", "program": "dft", "energy_above_hull_meV_per_atom": 72, "magnetic_order": "antiferromagnetic"}, "notes_on_the_results": {"notes": ["Those differ slightly, which adds to the error of any difference between the runs, and can by itself fail a check.", "In r²SCAN the gap is under 0.3 eV, so the crystal was relaxed again in PBEsol+U, with a U of 3.5 eV on Pd. These results are for that crystal, and the structure that is given is the one from which it began. The new cell is 0.7% smaller, and its gap on the k-mesh is 0.47 eV. Part of any difference from a crystal whose values are in another functional is then the functional's.", "The longitudinal e is largest in size along (x, y, z) = (−0.70, 0.00, 0.72), at −0.25 C/m². Of that, 0.00 comes from the electrons with the atoms held, and −0.25 from the atoms' shifts, to which the vibration at 380 cm⁻¹ (82% F and 18% Pd, by kinetic energy) gives −0.18.", "A plate's most nearly longitudinal thickness vibration has a coupling k² of up to 0.3%, with the plate's normal along (x, y, z) = (−0.69, 0.00, 0.72). Along it, the static permittivity with the cell held is 11.8, and the stiffness against stretching is 171 GPa. A shear thickness vibration's k² is up to 0.5%, with the normal along (x, y, z) = (0.71, 0.00, 0.70). Its motion is along (x, y, z) = (0.74, 0.00, −0.67), with an e of 0.08 C/m² in size and a stiffness at zero field of 11.3 GPa. The static permittivity along that normal is 13.0.", "In a film that its substrate holds in the plane, the transverse coefficient e₃₁,f, which is the charge on its faces for a stretch in the plane, is up to 0.20 C/m² in size, with the film's normal along (x, y, z) = (0.51, 0.00, 0.86). With that normal, e₃₁,f is −0.20 C/m² for a stretch along (x, y, z) = (0.86, 0.00, −0.51), against −0.03 for one across that. Of the −0.20, −0.20 comes from the electrons with the atoms held, and 0.00 from the atoms' shifts. The harvesting figure e₃₁,f²/ε is up to 0.33 GPa, with the normal along (x, y, z) = (0.51, 0.00, 0.86), where the film's relative permittivity is 13.2.", "In size, the largest longitudinal d is 2.6 pC/N, along (x, y, z) = (0.28, 0.00, 0.96). The largest voltage coefficient g of a plate with electrodes on its faces, which is d over the free crystal's permittivity, both along its normal, is 22.7 mV m/N, along (x, y, z) = (0.27, 0.00, 0.96). The largest shear coefficient of any cut is 6.9 pC/N in size, with the field along (x, y, z) = (0.74, 0.00, 0.68), and the shear in a plane that contains the field. The hydrostatic coefficient, which is the polarisation that an equal pressure on all sides gives, is 1.7 pC/N in size.", "The crystal has no gap in r²SCAN, and a separate run found one of 0.83 eV in HSE06."]}, "run_times": {"this_property": ["PBEsol+U single point, 12 runs (12 atoms, spin-polarised): from 9 s (60 k-points) to 49 s (252 k-points) on 4 vCPUs (Intel Xeon), summing to 3.7 min.", "PBEsol+U search for the lowest filling of the orbitals, 2 runs (12 atoms, 20 k-points, spin-polarised, light settings): 8 to 13 s each on 4 vCPUs (Intel Xeon).", "PBEsol+U single point, 2 runs (12 atoms, spin-polarised): 13 s (36 k-points, light settings) and 16 s (60 k-points) on 4 vCPUs (Intel Xeon).", "PBEsol+U relaxation (12 atoms, 126 k-points, spin-polarised, 8 steps): 16 s on 16 vCPUs (AMD EPYC).", "PBEsol+U single point with band energies, 2 runs (12 atoms, 252 k-points, spin-polarised): 14 s (bands at 41 k-points) and 18 s (bands at 228 k-points) on 16 vCPUs (AMD EPYC).", "PBEsol+U DFPT Γ-point phonons, permittivity and Born charges with their ground state (12 atoms, 252 k-points, further k-points of its own for the field's response, spin-polarised): 2.1 min on 16 vCPUs (AMD EPYC).", "PBEsol+U single point with Berry-phase polarisation, 9 runs (12 atoms, 630 k-points, spin-polarised): 11 to 59 s each on 16 vCPUs, summing to 4.2 min.", "Together these used 2.2 vCPU-hours."]}}